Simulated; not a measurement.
{"material": "Pa-3 PdSb₂(111) on R-3m Bi(0001)", "family": "joints between two conductors", "design": {"substrate": "Bi", "film": "PdSb2", "fit": 1}, "method": "One abrupt interface between two stoichiometric slabs in vacuum, at 0 K, with the film strained to the substrate. Indices are on the axes of each space group's standard setting. Each crystal was relaxed beforehand in r²SCAN+rVV10 in VASP. The learned potential PET-MAD ranked its faces and endings, and with D3 chose the arrangement, and but for magnetic metals and some other magnets set the film's thinning and inner displacements and each slab's far face, which DFT holds as they are. r²SCAN+rVV10 in our DFT code (PAW, 480 eV, dipole correction) relaxed up to 6 Å on each side of the interface, and the same atoms of each slab alone, for up to three pairs of endings. The values are those of the pair with the highest work of separation less the cost of its two cuts, which is the potential's less what the bare slabs gain in DFT. That pair's bare film is then compared, by its shape, with a table, made once beforehand, of the substrates that this library's calculations relaxed for the same cut of its face. Here the most like of them lies clearly above the lowest in a cell that tiles this one, of those with no more paired anions. So the film is also started from that lowest slab, strained to fit, and relaxed and run in the same way as the search's. It ends 0.63 J/m² lower, so the work of separation, the film's bare levels and the contact potential are that film's.", "check_against_measurements": {"summary": "The works were compared with published values for 30 pairs. The 6 pairs of solid elements, whose values rest on estimated surface energies, were 0.27 J/m² off (root mean square), but the 24 of a metal on a carbide, nitride or boride, mostly measured as liquid drops and then raised by 28% (the median by which the solid metals' calculated surface energies exceed their liquids' measured surface tensions), were 1.3 J/m² too high on average, and their differences hardly beat predicting none (1.15 against 1.26 J/m²). The work functions of 41 faces, nearly all of elements, were 0.31 eV off, and 0.11 eV too low on average. Works between other compounds, and the distance, are unchecked. About a fifth of the library was added after this comparison: most of its magnets, ordered alloys and semimetals, every crystal of over 24 atoms, and those with Pr, Nd or a noble gas.", "properties": {"work of separation": {"bar": "missed, with an error in a change of 1.18 J/m², against a bar of 0.45 and 1.44 for predicting no change", "least_change_taken_as_resolved": "1.45 J/m²"}, "contact potential": {"bar": "missed, with an error in a change of 0.41 eV, against a bar of 0.30 and 0.82 for predicting no change", "least_change_taken_as_resolved": "0.45 eV"}}}, "warnings": ["Nothing tests how far the two crystals would react in time, or whether this interface could be grown. Other faces, endings or oxygen contents can give very different values."], "caution": "Some of these results are doubtful; see the notes after them.", "substrate": {"formula": "Bi", "space_group": "R-3m", "lattice_lengths_A": [4.524, 4.524, 12.052], "face": "(0001)", "cells_in_the_ending": 1, "outer_planes_before_relaxing": "Bi, Bi at 1.6 Å", "bare_work_function_eV": 4.11}, "film": {"formula": "PdSb2", "space_group": "Pa-3", "lattice_lengths_A": [6.495, 6.495, 6.495], "face": "(111)", "cells_in_the_ending": 1, "outer_planes_before_relaxing": "Pd₄, Sb at 0.5 Å, Sb₃ at 1.4 Å, Sb₃ at 2.3 Å", "on_the_relaxed_bare_face": "each element's outermost atom lies at a depth of 0.0 Å for Sb and 1.1 Å for Pd", "note": "The lattice lengths are the unstrained crystal's, and the bare levels the strained film's.", "bare_work_function_eV": 4.55}, "fit": "1 cell of PdSb₂(111) on 4 of Bi(0001), with [01-1] along [1-210], in 70.9 Å² and 72 atoms; the film is strained by −1.5% and −1.5% in the plane and +1.7% along its normal", "values": {"work_of_separation_J_per_m2": 0.87, "shortest_distance_across_A": 2.73, "contact_potential_eV": 0.44}, "standard_errors": {}, "definitions": {"work_of_separation_J_per_m2": "The energy to part the interface into two relaxed slabs, with the film still strained.", "shortest_distance_across_A": "The shortest distance between an atom of the substrate and one of the film.", "contact_potential_eV": "The film's work function less the substrate's, on the bare faces that join."}, "search": ["the learned potential PET-MAD, with D3's dispersion, relaxed 48 placings of 3 pairs of endings, and has a work of separation of 1.52 J/m² for this one, against its own bare slabs", "Bi ends, before relaxing and in one cell of its face, in Bi, Bi at 1.6 Å", "PdSb₂ ends, before relaxing and in one cell of its face, in Pd₄, Sb at 0.5 Å, Sb₃ at 1.4 Å, Sb₃ at 2.3 Å"], "other_endings": ["with PdSb₂ ending in Sb, Pd₄ at 0.5 Å, Sb at 0.9 Å, Sb₃ at 1.9 Å, the search's own cells rank 0.25 J/m² behind in the same DFT, and that pair was taken no further", "with PdSb₂ ending in Sb₃, Sb₃ at 0.9 Å, Sb at 1.9 Å, Pd₄ at 2.3 Å, the search's own cells rank 0.94 J/m² behind in the same DFT, and that pair was taken no further"], "bonding": "shortest distance across 2.73 Å (Pd–Bi, the film's atom first); contacts within 1.17 times their covalent radii and 0.7 Å of both atoms' shortest: Pd–Bi 16.9 per nm² at 2.73–2.89 Å", "structure": {"cell_A": [[9.047, 0.0, 0.0], [-4.524, 7.835, 0.0], [0.0, 0.0, 40.32]], "symbols": "Bi Bi Bi Bi Bi Bi Bi Bi Bi Bi Bi Bi Bi Bi Bi Bi Bi Bi Bi Bi Bi Bi Bi Bi Sb Sb Sb Sb Sb Sb Sb Sb Pd Pd Pd Pd Sb Sb Sb Sb Sb Sb Sb Sb Pd Pd Pd Pd Sb Sb Sb Sb Sb Sb Sb Sb Pd Pd Pd Pd Sb Sb Sb Sb Sb Sb Sb Sb Pd Pd Pd Pd", "substrate_atoms": 24, "positions_from_the_learned_potential_A": [[-0.01, 2.62, 6.98], [2.25, 3.92, 8.58], [2.26, 1.3, 11.13], [-0.02, 2.6, 12.71], [3.09, 0.41, 15.74], [2.01, 3.05, 17.87], [-2.27, 6.53, 6.98], [4.52, 0.01, 8.58], [-0.0, 5.22, 11.13], [-2.26, 6.53, 12.76], [2.25, 4.17, 14.99], [0.7, 6.26, 16.81], [4.52, 2.62, 6.98], [6.78, 3.92, 8.58], [6.78, 1.3, 11.13], [4.52, 2.6, 12.75], [8.73, 0.39, 16.82], [5.34, 2.16, 16.96], [2.26, 6.53, 6.98], [9.04, 0.01, 8.58], [4.52, 5.22, 11.13], [2.26, 6.54, 12.7], [-1.09, 3.35, 15.84], [4.94, 5.34, 15.88], [-2.52, 5.55, 33.34], [0.68, 0.16, 32.26], [5.07, 3.17, 32.26], [0.27, 5.47, 32.26], [7.61, 2.26, 31.23], [4.32, 0.29, 31.23], [3.14, 6.27, 31.23], [-2.52, 5.55, 30.46], [6.53, 0.33, 29.74], [4.28, 4.25, 29.87], [-0.27, 4.26, 29.88], [2.0, 0.31, 29.87], [2.0, 2.94, 29.41], [0.88, 6.17, 28.4], [8.81, 0.34, 28.4], [5.36, 2.3, 28.4], [-1.43, 7.52, 27.49], [4.27, 5.51, 27.49], [-1.36, 3.62, 27.49], [2.0, 2.94, 26.54], [-2.52, 5.55, 26.05], [-0.26, 1.63, 26.05], [4.26, 1.63, 26.05], [2.0, 5.55, 26.05], [6.52, 0.33, 25.57], [5.42, 3.58, 24.62], [-0.27, 5.57, 24.61], [-3.68, 7.49, 24.61], [3.11, 4.9, 23.68], [-0.25, 2.91, 23.68], [3.15, 1.0, 23.68], [6.52, 0.32, 22.73], [2.0, 2.93, 22.25], [-0.26, 6.85, 22.25], [4.27, 6.86, 22.25], [6.53, 2.94, 22.25], [-2.52, 5.56, 21.75], [0.9, 0.98, 20.78], [4.26, 2.95, 20.81], [0.83, 4.86, 20.79], [7.6, 2.28, 19.87], [4.26, 0.27, 19.87], [3.18, 6.18, 19.89], [-2.5, 5.65, 18.88], [6.55, 0.24, 18.52], [4.36, 4.27, 18.5], [-0.36, 4.26, 18.45], [2.01, 0.39, 18.39]], "relaxed_positions_A": [[-0.01, 2.62, 6.98], [2.25, 3.92, 8.58], [2.26, 1.3, 11.13], [-0.01, 2.6, 12.73], [3.08, 0.41, 15.78], [2.01, 3.04, 17.89], [-2.27, 6.53, 6.98], [4.52, 0.01, 8.58], [-0.0, 5.22, 11.13], [-2.28, 6.54, 12.77], [2.17, 4.25, 15.02], [0.65, 6.25, 16.9], [4.52, 2.62, 6.98], [6.78, 3.92, 8.58], [6.78, 1.3, 11.13], [4.5, 2.61, 12.78], [8.73, 0.34, 16.89], [5.34, 2.17, 17.0], [2.26, 6.53, 6.98], [9.04, 0.01, 8.58], [4.52, 5.22, 11.13], [2.24, 6.56, 12.73], [-1.06, 3.25, 15.89], [4.89, 5.33, 15.86], [-2.51, 5.55, 33.38], [0.68, 0.16, 32.31], [5.08, 3.17, 32.3], [0.28, 5.48, 32.31], [7.61, 2.27, 31.28], [4.32, 0.29, 31.28], [3.15, 6.27, 31.28], [-2.52, 5.55, 30.5], [6.54, 0.33, 29.78], [4.28, 4.25, 29.92], [-0.26, 4.26, 29.92], [2.0, 0.31, 29.92], [2.01, 2.94, 29.46], [0.89, 6.17, 28.45], [8.82, 0.35, 28.44], [5.37, 2.3, 28.44], [-1.42, 7.52, 27.54], [4.28, 5.51, 27.53], [-1.35, 3.62, 27.54], [2.01, 2.94, 26.58], [-2.51, 5.55, 26.1], [-0.26, 1.63, 26.1], [4.27, 1.63, 26.1], [2.01, 5.55, 26.1], [6.53, 0.33, 25.61], [5.43, 3.59, 24.66], [-0.26, 5.58, 24.66], [-3.67, 7.49, 24.66], [3.11, 4.91, 23.73], [-0.25, 2.91, 23.72], [3.16, 1.0, 23.73], [6.53, 0.32, 22.77], [2.01, 2.93, 22.28], [-0.25, 6.85, 22.3], [4.28, 6.86, 22.3], [6.53, 2.93, 22.29], [-2.5, 5.56, 21.77], [0.91, 0.97, 20.81], [4.27, 2.99, 20.82], [0.83, 4.83, 20.81], [7.59, 2.24, 19.92], [4.26, 0.3, 19.94], [3.16, 6.19, 19.95], [-2.52, 5.63, 18.91], [6.52, 0.22, 18.55], [4.34, 4.32, 18.5], [-0.4, 4.2, 18.48], [2.02, 0.37, 18.42]], "largest_force_eV_per_A": 0.014}, "notes_on_the_results": {"warnings": ["Bi has few states at its Fermi level, which its faces, strain or doping can therefore move, and it's calculated without spin–orbit coupling.", "The joined cell has rearranged, moving an atom of Bi in Bi by 2.1 Å, and another search could end elsewhere.", "In the joined cell, through much of the slab of Bi, some distances between neighbours have changed by about 0.5 Å beyond any strain, so it may no longer have the structure that is named.", "Alone, the slab of PdSb₂ has rearranged, moving an atom of Pd by 3.1 Å. Its bare levels are that slab's, and the work is measured against it.", "The joined cell is the search's own, and wasn't started again from the lower bare film, so it may not be the lowest. A lower one would have a higher work, and could have another line-up and dipole.", "The comparison with measurements had each search's own bare slabs and joined cell, so it doesn't test a work that is found this way."]}, "run_times": ["structure search with the learned potential PET-MAD and D3 (72 atoms): 139 s on 16 vCPUs (Intel Xeon).", "r²SCAN+rVV10 relaxation of a slab in our DFT code, 7 runs (24 to 72 atoms): 21 to 166 s each on 16 vCPUs (AMD EPYC, Intel Xeon).", "r²SCAN+rVV10 single point of a slab in our DFT code, 3 runs (72 atoms): 282 to 759 s each on 60 vCPUs (Intel Xeon).", "r²SCAN+rVV10 single point of a slab in our DFT code, 4 runs (24 to 48 atoms): 80 to 224 s each on 16 vCPUs (AMD EPYC).", "r²SCAN+rVV10 relaxation of the film that starts from the table's slab in our DFT code (48 atoms): 206 s on 16 vCPUs (Intel Xeon).", "r²SCAN+rVV10 single point of the film that starts from the table's slab in our DFT code (48 atoms): 388 s on 16 vCPUs (Intel Xeon)."]}